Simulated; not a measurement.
{"formula": "NiPt2Au", "space_group": "P4/mmm", "property": "plasma frequency and Fermi velocity", "method": {"name": "r²SCAN", "program": "The DFT code and BoltzTraP2 26.3.1", "known_error": "In our tests on 28 metals, its plasma frequencies missed the measured ones by 13% in the median and were mostly too high, most of all in the magnets Fe and FeSn, at 1.7 and 2.6 times the measured."}, "notes": ["BoltzTraP2 interpolated the bands from 315 irreducible k-points. The sums over the Fermi surface are at 300 K, without spin–orbit coupling. The plasma frequency is Drude's, unscreened. All electrons are taken to have one mean free path λ, which isn't calculated. Correlations that make electrons heavier are left out.", "These are the figures of the magnetic order that is given, and can change much with that order.", "The remaining notes are on the crystal's structure and ground state.", "r²SCAN can give a metal moments that are too large, or that the real one lacks, and can choose the wrong order."], "values": {"plasma_frequency_eV": 6.71, "rms_fermi_velocity_1e5_m_per_s": 6.56, "resistivity_times_mean_free_path_1e-16_ohm_m2": 8.27, "lowest_plasma_frequency_eV": 6.17, "highest_plasma_frequency_eV": 6.97, "resistivity_times_mean_free_path_along_best_axis_1e-16_ohm_m2": 7.47, "resistivity_times_mean_free_path_along_worst_axis_1e-16_ohm_m2": 10.5, "spin_polarisation_of_current_percent": 32}, "structure": {"cell": {"a": 2.786, "c": 7.608}, "sites": [["Ni", "1a", 0, 0, 0], ["Pt", "2h", 0.5, 0.5, 0.2196], ["Au", "1b", 0, 0, 0.5]], "relaxed_in": "r²SCAN", "starting_structure": "a calculated one from the Alexandria database"}, "ground_state": {"method": "r²SCAN", "program": "dft", "energy_above_hull_meV_per_atom": 39, "magnetic_order": "ferromagnetic"}, "notes_on_the_results": {"notes": ["The plasma frequency is 6.97 eV in the ab plane and 6.17 along c, with a root mean square of 6.71.", "The resistivity times λ is 7.47 × 10⁻¹⁶ Ω m² in the ab plane and 10.5 along c, with a harmonic mean of 8.27.", "The mean plasma frequency is 5.46 eV for the majority spin and 3.90 eV for the minority spin, which add in squares. In these sums the two spins have 0.17 and 0.42 states per eV and atom, with root-mean-square velocities of 9.95 and 4.52 × 10⁵ m/s. With one relaxation time, the current's spin polarisation is 32%, in favour of the majority spin."]}, "run_times": {"this_property": ["r²SCAN single point with band energies, 3 runs (4 atoms, 3,468 k-points, spin-polarised): from 9 s (bands at 315 k-points) to 17 s (bands at 320 k-points) on 16 vCPUs, summing to 42 s.", "BoltzTraP2, band interpolation and Boltzmann transport, 2 runs (4 atoms, 15 bands): 23 s (315 irreducible k-points) and 28 s (126 irreducible k-points) on 4 vCPUs (AMD EPYC).", "Together these used 15 vCPU-minutes."]}}